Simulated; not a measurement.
{"material": "amorphous BNbO₄ on GaN", "family": "amorphous insulators on GaN and silicon carbide", "design": {"channel": "GaN", "host": "B", "guest": "Nb", "share": 0.5, "nitrogen": 0}, "what": "one periodic stack of amorphous BNbO₄ and GaN(0001), with two interfaces", "formula": "Ga120Nb19B19H18N120O85", "method": "Quenched from the melt with the learned potential PET-MAD, and partly relaxed in r²SCAN with the channel's inner planes held. The barriers use this stack's line-up, HSE06 edges for the channel, and dielectric-dependent PBE0 edges for the vibrating glass. The channel is two mirrored halves, whose backs are capped with hydrogen and face each other across a gap.", "check_against_measurements": {"summary": "Barriers for holes were compared with 18 photoemission values from three groups, mostly of simple oxides on GaN. A change of insulator within one group's values was 0.63 eV off, against 1.03 eV for predicting no change, but among the metal oxides alone it was hardly better than predicting no change. Barriers for electrons failed the same check (1.6 eV off, no better than no change), and oxynitrides, the interface's own dipole and the other properties are unchecked.", "properties": {"barrier for holes": {"bar": "missed, with an error in a change of 0.63 eV, where 0.5 was allowed and predicting no change gives 1.03", "least_change_taken_as_resolved": "0.65 eV"}}, "failed": {"barrier for electrons": "an error in a change of 1.63 eV, against a bar of 0.50 and 1.60 for predicting no change"}}, "known_limit": "Against 12 measured cases on GaN and SiC, ten of this method's conduction edges were within about 0.8 eV, as often high as low. MgO's was about 3 eV too low, and that of an oxide of Al and Ti 1.5 eV too high. So a change in the barrier for electrons between insulators was no better than predicting none.", "caveats": ["By our own rule, a cell is partly crystallised if its cations' strongest Bragg peak is over half a perfect crystal's. Glassy ones have 0.15 to 0.4 of it, and some lie between.", "The hybrid's gaps of these glasses can miss those of real films by about 2 eV either way. Silica's is 9.9 eV against a measured 8.9 (Afanas'ev and Stesmans, 2000), and MgO's barriers on GaN are 2.3 eV for holes and 0.1 for electrons, against a measured 1.2 and 2.8 (Supardan and colleagues, 2019)."], "quench_ps": 13.8, "partly_crystallised": false, "strongest_bragg_peak_of_the_cations": 0.193, "barriers_ev": {"electrons": 1.332, "holes": 1.526}, "r2scan_gap_at_one_k_point_ev": 2.333, "largest_force_left_ev_angstrom": 0.073, "structure_from_learned_potential": {"lattice_angstrom": [[9.567, 5.524, 0.0], [-9.567, 5.524, 0.0], [0.0, 0.0, 48.577]], "sites_fractional": [["Ga", 0.9983, 0.5014, 0.577], ["Ga", 0.1609, 0.8287, 0.574], ["Ga", 0.0006, 0.9999, 0.5777], ["Ga", 0.164, 0.3372, 0.5787], ["Ga", 0.333, 0.6735, 0.5792], ["Ga", 0.3319, 0.1647, 0.578], ["Ga", 0.4977, 0.5008, 0.5769], ["Ga", 0.6622, 0.8322, 0.5766], ["Ga", 0.493, 0.0031, 0.5779], ["Ga", 0.6657, 0.3346, 0.5757], ["Ga", 0.8317, 0.6707, 0.5756], ["Ga", 0.8308, 0.1664, 0.5779], ["N", 0.1656, 0.6628, 0.5632], ["N", 0.3262, 0.9973, 0.5632], ["N", 0.1658, 0.1704, 0.5659], ["N", 0.3317, 0.5042, 0.566], ["N", 0.4969, 0.8381, 0.5646], ["N", 0.4966, 0.3325, 0.5639], ["N", 0.6625, 0.667, 0.5632], ["N", 0.833, 0.0004, 0.5655], ["N", 0.6651, 0.1667, 0.5647], ["N", 0.8336, 0.503, 0.5637], ["N", 0.9963, 0.8359, 0.5629], ["N", 0.9962, 0.3328, 0.5645], ["Ga", 0.1669, 0.6655, 0.5236], ["Ga", 0.333, 0.0001, 0.5236], ["Ga", 0.1669, 0.1674, 0.5249], ["Ga", 0.333, 0.501, 0.5249], ["Ga", 0.4988, 0.8338, 0.5245], ["Ga", 0.4992, 0.3331, 0.524], ["Ga", 0.6659, 0.6666, 0.5236], ["Ga", 0.8335, 0.0, 0.5246], ["Ga", 0.6665, 0.1662, 0.5243], ["Ga", 0.8339, 0.5005, 0.5238], ["Ga", 0.9993, 0.8339, 0.5233], ["Ga", 0.9996, 0.3333, 0.5244], ["N", 0.0, 0.5, 0.5109], ["N", 0.1667, 0.8333, 0.5109], ["N", 0.0, 0.0, 0.5109], ["N", 0.1667, 0.3333, 0.5109], ["N", 0.3333, 0.6667, 0.5109], ["N", 0.3333, 0.1667, 0.5109], ["N", 0.5, 0.5, 0.5109], ["N", 0.6667, 0.8333, 0.5109], ["N", 0.5, 0.0, 0.5109], ["N", 0.6667, 0.3333, 0.5109], ["N", 0.8333, 0.6667, 0.5109], ["N", 0.8333, 0.1667, 0.5109], ["Ga", 0.0, 0.5, 0.4707], ["Ga", 0.1667, 0.8333, 0.4707], ["Ga", 0.0, 0.0, 0.4707], ["Ga", 0.1667, 0.3333, 0.4707], ["Ga", 0.3333, 0.6667, 0.4707], ["Ga", 0.3333, 0.1667, 0.4707], ["Ga", 0.5, 0.5, 0.4707], ["Ga", 0.6667, 0.8333, 0.4707], ["Ga", 0.5, 0.0, 0.4707], ["Ga", 0.6667, 0.3333, 0.4707], ["Ga", 0.8333, 0.6667, 0.4707], ["Ga", 0.8333, 0.1667, 0.4707], ["N", 0.1667, 0.6667, 0.4575], ["N", 0.3333, 1.0, 0.4575], ["N", 0.1667, 0.1667, 0.4575], ["N", 0.3333, 0.5, 0.4575], ["N", 0.5, 0.8333, 0.4575], ["N", 0.5, 0.3333, 0.4575], ["N", 0.6667, 0.6667, 0.4575], ["N", 0.8333, 1.0, 0.4575], ["N", 0.6667, 0.1667, 0.4575], ["N", 0.8333, 0.5, 0.4575], ["N", 0.0, 0.8333, 0.4575], ["N", 1.0, 0.3333, 0.4575], ["Ga", 0.1667, 0.6667, 0.4172], ["Ga", 0.3333, 1.0, 0.4172], ["Ga", 0.1667, 0.1667, 0.4172], ["Ga", 0.3333, 0.5, 0.4172], ["Ga", 0.5, 0.8333, 0.4172], ["Ga", 0.5, 0.3333, 0.4172], ["Ga", 0.6667, 0.6667, 0.4172], ["Ga", 0.8333, 1.0, 0.4172], ["Ga", 0.6667, 0.1667, 0.4172], ["Ga", 0.8333, 0.5, 0.4172], ["Ga", 0.0, 0.8333, 0.4172], ["Ga", 1.0, 0.3333, 0.4172], ["N", 0.0, 0.5, 0.404], ["N", 0.1667, 0.8333, 0.404], ["N", 0.0, 0.0, 0.404], ["N", 0.1667, 0.3333, 0.404], ["N", 0.3333, 0.6667, 0.404], ["N", 0.3333, 0.1667, 0.404], ["N", 0.5, 0.5, 0.404], ["N", 0.6667, 0.8333, 0.404], ["N", 0.5, 0.0, 0.404], ["N", 0.6667, 0.3333, 0.404], ["N", 0.8333, 0.6667, 0.404], ["N", 0.8333, 0.1667, 0.404], ["Ga", 0.0, 0.5, 0.3637], ["Ga", 0.1667, 0.8333, 0.3637], ["Ga", 0.0, 0.0, 0.3637], ["Ga", 0.1667, 0.3333, 0.3637], ["Ga", 0.3333, 0.6667, 0.3637], ["Ga", 0.3333, 0.1667, 0.3637], ["Ga", 0.5, 0.5, 0.3637], ["Ga", 0.6667, 0.8333, 0.3637], ["Ga", 0.5, 0.0, 0.3637], ["Ga", 0.6667, 0.3333, 0.3637], ["Ga", 0.8333, 0.6667, 0.3637], ["Ga", 0.8333, 0.1667, 0.3637], ["N", 0.1667, 0.6667, 0.3506], ["N", 0.3333, 1.0, 0.3506], ["N", 0.1667, 0.1667, 0.3506], ["N", 0.3333, 0.5, 0.3506], ["N", 0.5, 0.8333, 0.3506], ["N", 0.5, 0.3333, 0.3506], ["N", 0.6667, 0.6667, 0.3506], ["N", 0.8333, 1.0, 0.3506], ["N", 0.6667, 0.1667, 0.3506], ["N", 0.8333, 0.5, 0.3506], ["N", 0.0, 0.8333, 0.3506], ["N", 1.0, 0.3333, 0.3506], ["H", 0.3333, 1.0, 0.3296], ["H", 0.1667, 0.1667, 0.3296], ["H", 0.3333, 0.5, 0.3296], ["H", 0.5, 0.8333, 0.3296], ["H", 0.6667, 0.6667, 0.3296], ["H", 0.6667, 0.1667, 0.3296], ["H", 0.8333, 0.5, 0.3296], ["H", 0.0, 0.8333, 0.3296], ["H", 1.0, 0.3333, 0.3296], ["Ga", 0.9973, 0.4987, 0.0012], ["Ga", 0.1645, 0.8312, 0.0012], ["Ga", 0.9984, 0.9998, 0.0008], ["Ga", 0.1654, 0.3331, 0.0013], ["Ga", 0.3285, 0.6686, 0.0005], ["Ga", 0.3372, 0.1677, 0.0003], ["Ga", 0.4966, 0.5026, 0.998], ["Ga", 0.664, 0.8363, 1.0], ["Ga", 0.4951, 0.9994, 0.0014], ["Ga", 0.6697, 0.3303, 0.9975], ["Ga", 0.8306, 0.6648, 0.0019], ["Ga", 0.8353, 0.1614, 0.9999], ["N", 0.1633, 0.665, 0.0143], ["N", 0.3291, 0.9988, 0.0146], ["N", 0.1694, 0.1676, 0.0129], ["N", 0.332, 0.5023, 0.0134], ["N", 0.4957, 0.8326, 0.0134], ["N", 0.5052, 0.3393, 0.0115], ["N", 0.6627, 0.6678, 0.0122], ["N", 0.831, 0.9958, 0.0145], ["N", 0.6675, 0.1635, 0.0126], ["N", 0.8293, 0.4975, 0.0134], ["N", 0.998, 0.8326, 0.0131], ["N", 0.9978, 0.331, 0.0135], ["Ga", 0.1665, 0.6664, 0.0539], ["Ga", 0.3328, 0.9999, 0.054], ["Ga", 0.1675, 0.1668, 0.0533], ["Ga", 0.3337, 0.5006, 0.0533], ["Ga", 0.4995, 0.8332, 0.0535], ["Ga", 0.5017, 0.335, 0.0524], ["Ga", 0.6653, 0.6667, 0.053], ["Ga", 0.8328, 0.9995, 0.0538], ["Ga", 0.6673, 0.1668, 0.0529], ["Ga", 0.8322, 0.4988, 0.0534], ["Ga", 0.0001, 0.8335, 0.0535], ["Ga", 0.9996, 0.3328, 0.0535], ["N", 0.0, 0.5, 0.0666], ["N", 0.1667, 0.8333, 0.0666], ["N", 0.0, 0.0, 0.0666], ["N", 0.1667, 0.3333, 0.0666], ["N", 0.3333, 0.6667, 0.0666], ["N", 0.3333, 0.1667, 0.0666], ["N", 0.5, 0.5, 0.0666], ["N", 0.6667, 0.8333, 0.0666], ["N", 0.5, 0.0, 0.0666], ["N", 0.6667, 0.3333, 0.0666], ["N", 0.8333, 0.6667, 0.0666], ["N", 0.8333, 0.1667, 0.0666], ["Ga", 0.0, 0.5, 0.1069], ["Ga", 0.1667, 0.8333, 0.1069], ["Ga", 0.0, 0.0, 0.1069], ["Ga", 0.1667, 0.3333, 0.1069], ["Ga", 0.3333, 0.6667, 0.1069], ["Ga", 0.3333, 0.1667, 0.1069], ["Ga", 0.5, 0.5, 0.1069], ["Ga", 0.6667, 0.8333, 0.1069], ["Ga", 0.5, 0.0, 0.1069], ["Ga", 0.6667, 0.3333, 0.1069], ["Ga", 0.8333, 0.6667, 0.1069], ["Ga", 0.8333, 0.1667, 0.1069], ["N", 0.1667, 0.6667, 0.1201], ["N", 0.3333, 1.0, 0.1201], ["N", 0.1667, 0.1667, 0.1201], ["N", 0.3333, 0.5, 0.1201], ["N", 0.5, 0.8333, 0.1201], ["N", 0.5, 0.3333, 0.1201], ["N", 0.6667, 0.6667, 0.1201], ["N", 0.8333, 1.0, 0.1201], ["N", 0.6667, 0.1667, 0.1201], ["N", 0.8333, 0.5, 0.1201], ["N", 0.0, 0.8333, 0.1201], ["N", 1.0, 0.3333, 0.1201], ["Ga", 0.1667, 0.6667, 0.1604], ["Ga", 0.3333, 1.0, 0.1604], ["Ga", 0.1667, 0.1667, 0.1604], ["Ga", 0.3333, 0.5, 0.1604], ["Ga", 0.5, 0.8333, 0.1604], ["Ga", 0.5, 0.3333, 0.1604], ["Ga", 0.6667, 0.6667, 0.1604], ["Ga", 0.8333, 1.0, 0.1604], ["Ga", 0.6667, 0.1667, 0.1604], ["Ga", 0.8333, 0.5, 0.1604], ["Ga", 0.0, 0.8333, 0.1604], ["Ga", 1.0, 0.3333, 0.1604], ["N", 0.0, 0.5, 0.1736], ["N", 0.1667, 0.8333, 0.1736], ["N", 0.0, 0.0, 0.1736], ["N", 0.1667, 0.3333, 0.1736], ["N", 0.3333, 0.6667, 0.1736], ["N", 0.3333, 0.1667, 0.1736], ["N", 0.5, 0.5, 0.1736], ["N", 0.6667, 0.8333, 0.1736], ["N", 0.5, 0.0, 0.1736], ["N", 0.6667, 0.3333, 0.1736], ["N", 0.8333, 0.6667, 0.1736], ["N", 0.8333, 0.1667, 0.1736], ["Ga", 0.0, 0.5, 0.2139], ["Ga", 0.1667, 0.8333, 0.2139], ["Ga", 0.0, 0.0, 0.2139], ["Ga", 0.1667, 0.3333, 0.2139], ["Ga", 0.3333, 0.6667, 0.2139], ["Ga", 0.3333, 0.1667, 0.2139], ["Ga", 0.5, 0.5, 0.2139], ["Ga", 0.6667, 0.8333, 0.2139], ["Ga", 0.5, 0.0, 0.2139], ["Ga", 0.6667, 0.3333, 0.2139], ["Ga", 0.8333, 0.6667, 0.2139], ["Ga", 0.8333, 0.1667, 0.2139], ["N", 0.1667, 0.6667, 0.227], ["N", 0.3333, 1.0, 0.227], ["N", 0.1667, 0.1667, 0.227], ["N", 0.3333, 0.5, 0.227], ["N", 0.5, 0.8333, 0.227], ["N", 0.5, 0.3333, 0.227], ["N", 0.6667, 0.6667, 0.227], ["N", 0.8333, 1.0, 0.227], ["N", 0.6667, 0.1667, 0.227], ["N", 0.8333, 0.5, 0.227], ["N", 0.0, 0.8333, 0.227], ["N", 1.0, 0.3333, 0.227], ["H", 0.3333, 1.0, 0.248], ["H", 0.1667, 0.1667, 0.248], ["H", 0.3333, 0.5, 0.248], ["H", 0.5, 0.8333, 0.248], ["H", 0.6667, 0.6667, 0.248], ["H", 0.6667, 0.1667, 0.248], ["H", 0.8333, 0.5, 0.248], ["H", 0.0, 0.8333, 0.248], ["H", 1.0, 0.3333, 0.248], ["O", 0.0727, 0.4749, 0.7526], ["O", 0.9924, 0.5067, 0.9645], ["O", 0.8077, 0.665, 0.6134], ["O", 0.9954, 0.2013, 0.7652], ["Nb", 0.121, 0.4406, 0.8851], ["O", 0.1742, 0.7439, 0.8376], ["Nb", 0.7634, 0.4089, 0.6847], ["B", 0.0409, 0.924, 0.6347], ["O", 0.8412, 0.4904, 0.774], ["O", 0.3438, 0.2347, 0.7979], ["O", 0.4824, 0.8282, 0.8231], ["O", 0.732, 0.6709, 0.719], ["O", 0.6261, 0.6643, 0.8682], ["O", 0.1732, 0.9578, 0.8623], ["Nb", 0.8228, 0.1522, 0.7488], ["O", 0.2505, 0.5955, 0.8087], ["Nb", 0.247, 0.6542, 0.6964], ["Nb", 0.5372, 0.8492, 0.7417], ["O", 0.4749, 0.0249, 0.6146], ["O", 0.0076, 0.9853, 0.6164], ["O", 0.1783, 0.355, 0.963], ["O", 0.3394, 0.1439, 0.6149], ["O", 0.4222, 0.5556, 0.8289], ["B", 0.8416, 0.6507, 0.725], ["Nb", 0.3043, 0.5076, 0.9434], ["O", 0.2776, 0.1336, 0.6874], ["O", 0.99, 0.1396, 0.9246], ["Nb", 0.7887, 0.8127, 0.878], ["B", 0.7306, 0.3563, 0.7733], ["O", 0.7717, 0.9012, 0.8476], ["O", 0.2859, 0.3816, 0.7601], ["O", 0.4257, 0.7882, 0.7082], ["O", 0.9936, 0.4946, 0.6161], ["Nb", 0.1285, 0.3419, 0.7394], ["O", 0.9554, 0.1759, 0.6565], ["O", 0.4636, 0.5237, 0.9605], ["Nb", 0.6695, 0.5059, 0.6305], ["O", 0.5484, 0.476, 0.7418], ["O", 0.3031, 0.6971, 0.6162], ["B", 0.372, 0.0916, 0.6811], ["Nb", 0.0179, 0.6123, 0.756], ["O", 0.8673, 0.1436, 0.9631], ["O", 0.1425, 0.7318, 0.7803], ["O", 0.8372, 0.3311, 0.6625], ["O", 0.1665, 0.815, 0.9635], ["O", 0.1111, 0.5028, 0.9248], ["O", 0.0685, 0.8646, 0.6538], ["O", 0.6709, 0.1356, 0.927], ["B", 0.2932, 0.5394, 0.8286], ["O", 0.5126, 0.4939, 0.6151], ["O", 0.3131, 0.6713, 0.9611], ["O", 0.1354, 0.6819, 0.7186], ["O", 0.8472, 0.1781, 0.6165], ["Nb", 0.3134, 0.7954, 0.8055], ["O", 0.5938, 0.3202, 0.7744], ["B", 0.8219, 0.7008, 0.9404], ["O", 0.4827, 0.2159, 0.8474], ["Nb", 0.5926, 0.7379, 0.8299], ["Nb", 0.4229, 0.3159, 0.7633], ["O", 0.829, 0.7425, 0.9164], ["O", 0.1436, 0.358, 0.6163], ["O", 0.4506, 0.8277, 0.9192], ["Nb", 0.6318, 0.9494, 0.9311], ["O", 0.6492, 0.8646, 0.9627], ["O", 0.1949, 0.1693, 0.8514], ["O", 0.9465, 0.7327, 0.742], ["Nb", 0.3272, 0.128, 0.8307], ["O", 0.6285, 0.4437, 0.6684], ["O", 0.7581, 0.248, 0.7707], ["O", 0.6692, 0.724, 0.8005], ["O", 0.9128, 0.7407, 0.8645], ["O", 0.7278, 0.9524, 0.7532], ["O", 0.9211, 0.2506, 0.719], ["O", 0.6744, 0.3616, 0.6136], ["O", 0.2948, 0.4746, 0.9049], ["O", 0.8122, 0.6508, 0.964], ["O", 0.899, 0.5892, 0.6586], ["O", 0.4235, 0.0961, 0.6559], ["B", 0.0068, 0.1359, 0.8977], ["O", 0.1659, 0.7699, 0.9041], ["B", 0.4118, 0.0897, 0.6275], ["O", 0.8674, 0.3581, 0.9265], ["O", 0.4212, 0.042, 0.7021], ["B", 0.4018, 0.0724, 0.9517], ["B", 0.609, 0.6103, 0.7335], ["O", 0.0181, 0.027, 0.8849], ["Nb", 0.0697, 0.6705, 0.6408], ["O", 0.0272, 0.5404, 0.8757], ["B", 0.362, 0.7679, 0.6397], ["B", 0.8399, 0.0997, 0.64], ["Nb", 0.078, 0.7361, 0.8681], ["B", 0.7428, 0.2673, 0.9395], ["O", 0.4931, 0.8224, 0.6497], ["O", 0.2333, 0.4939, 0.71], ["O", 0.7332, 0.9765, 0.6478], ["Nb", 0.2801, 0.824, 0.9348], ["O", 0.336, 0.1845, 0.7355], ["O", 0.7316, 0.9158, 0.9045], ["O", 0.1575, 0.2154, 0.7154], ["O", 0.5434, 0.6836, 0.7397], ["O", 0.2646, 0.7704, 0.659], ["O", 0.6378, 0.2521, 0.7056], ["O", 0.69, 0.3018, 0.9611], ["B", 0.6166, 0.8686, 0.6355], ["B", 0.9526, 0.0991, 0.9516], ["O", 0.0981, 0.7696, 0.6091], ["O", 0.3327, 0.9726, 0.8124], ["B", 0.5541, 0.1117, 0.7112], ["O", 0.624, 0.8042, 0.613], ["O", 0.3479, 0.0156, 0.9262], ["Nb", 0.0172, 0.357, 0.6413], ["O", 0.2079, 0.4774, 0.8513], ["O", 0.8492, 0.5337, 0.7155], ["O", 0.4579, 0.992, 0.9636], ["O", 0.61, 0.0507, 0.7272], ["O", 0.1144, 0.5203, 0.6636], ["B", 0.1277, 0.0519, 0.8665], ["O", 0.9947, 0.016, 0.9636], ["B", 0.9867, 0.4552, 0.9396], ["O", 0.4188, 0.8332, 0.7693], ["O", 0.0167, 0.2455, 0.8823], ["O", 0.3774, 0.1656, 0.9639], ["B", 0.2532, 0.1753, 0.7123]]}, "structure_after_r2scan": {"lattice_angstrom": [[9.567, 5.524, 0.0], [-9.567, 5.524, 0.0], [0.0, 0.0, 48.577]], "sites_fractional": [["Ga", 0.0013, 0.5016, 0.578], ["Ga", 0.1625, 0.8288, 0.5741], ["Ga", 0.0027, 0.9993, 0.578], ["Ga", 0.1665, 0.3366, 0.5785], ["Ga", 0.3344, 0.6733, 0.5792], ["Ga", 0.3347, 0.164, 0.5784], ["Ga", 0.498, 0.4998, 0.5767], ["Ga", 0.6655, 0.8321, 0.5764], ["Ga", 0.4949, 0.0014, 0.5778], ["Ga", 0.6666, 0.3332, 0.5757], ["Ga", 0.833, 0.6683, 0.5765], ["Ga", 0.8334, 0.1666, 0.5783], ["N", 0.1672, 0.6629, 0.5634], ["N", 0.3282, 0.9969, 0.5632], ["N", 0.1685, 0.1695, 0.566], ["N", 0.3331, 0.5047, 0.5656], ["N", 0.4994, 0.8368, 0.5647], ["N", 0.498, 0.3322, 0.5638], ["N", 0.665, 0.6657, 0.5635], ["N", 0.8361, 0.0011, 0.5654], ["N", 0.667, 0.1658, 0.5648], ["N", 0.8358, 0.5017, 0.5643], ["N", 0.9962, 0.8341, 0.5631], ["N", 0.9984, 0.3335, 0.5648], ["Ga", 0.1669, 0.6653, 0.5238], ["Ga", 0.3332, 0.0001, 0.5237], ["Ga", 0.1673, 0.1673, 0.525], ["Ga", 0.3332, 0.5012, 0.5248], ["Ga", 0.4991, 0.8336, 0.5245], ["Ga", 0.4993, 0.3329, 0.524], ["Ga", 0.6664, 0.6664, 0.5238], ["Ga", 0.8341, 0.0004, 0.5246], ["Ga", 0.6668, 0.1661, 0.5243], ["Ga", 0.8344, 0.5006, 0.5241], ["Ga", 0.9989, 0.8336, 0.5235], ["Ga", 0.9998, 0.3336, 0.5246], ["N", 0.0, 0.5, 0.5109], ["N", 0.1667, 0.8333, 0.5109], ["N", 0.0, 0.0, 0.5109], ["N", 0.1667, 0.3333, 0.5109], ["N", 0.3333, 0.6667, 0.5109], ["N", 0.3333, 0.1667, 0.5109], ["N", 0.5, 0.5, 0.5109], ["N", 0.6667, 0.8333, 0.5109], ["N", 0.5, 0.0, 0.5109], ["N", 0.6667, 0.3333, 0.5109], ["N", 0.8333, 0.6667, 0.5109], ["N", 0.8333, 0.1667, 0.5109], ["Ga", 0.0, 0.5, 0.4707], ["Ga", 0.1667, 0.8333, 0.4707], ["Ga", 0.0, 0.0, 0.4707], ["Ga", 0.1667, 0.3333, 0.4707], ["Ga", 0.3333, 0.6667, 0.4707], ["Ga", 0.3333, 0.1667, 0.4707], ["Ga", 0.5, 0.5, 0.4707], ["Ga", 0.6667, 0.8333, 0.4707], ["Ga", 0.5, 0.0, 0.4707], ["Ga", 0.6667, 0.3333, 0.4707], ["Ga", 0.8333, 0.6667, 0.4707], ["Ga", 0.8333, 0.1667, 0.4707], ["N", 0.1667, 0.6667, 0.4575], ["N", 0.3333, 1.0, 0.4575], ["N", 0.1667, 0.1667, 0.4575], ["N", 0.3333, 0.5, 0.4575], ["N", 0.5, 0.8333, 0.4575], ["N", 0.5, 0.3333, 0.4575], ["N", 0.6667, 0.6667, 0.4575], ["N", 0.8333, 1.0, 0.4575], ["N", 0.6667, 0.1667, 0.4575], ["N", 0.8333, 0.5, 0.4575], ["N", 0.0, 0.8333, 0.4575], ["N", 1.0, 0.3333, 0.4575], ["Ga", 0.1667, 0.6667, 0.4172], ["Ga", 0.3333, 1.0, 0.4172], ["Ga", 0.1667, 0.1667, 0.4172], ["Ga", 0.3333, 0.5, 0.4172], ["Ga", 0.5, 0.8333, 0.4172], ["Ga", 0.5, 0.3333, 0.4172], ["Ga", 0.6667, 0.6667, 0.4172], ["Ga", 0.8333, 1.0, 0.4172], ["Ga", 0.6667, 0.1667, 0.4172], ["Ga", 0.8333, 0.5, 0.4172], ["Ga", 0.0, 0.8333, 0.4172], ["Ga", 1.0, 0.3333, 0.4172], ["N", 0.0, 0.5, 0.404], ["N", 0.1667, 0.8333, 0.404], ["N", 0.0, 0.0, 0.404], ["N", 0.1667, 0.3333, 0.404], ["N", 0.3333, 0.6667, 0.404], ["N", 0.3333, 0.1667, 0.404], ["N", 0.5, 0.5, 0.404], ["N", 0.6667, 0.8333, 0.404], ["N", 0.5, 0.0, 0.404], ["N", 0.6667, 0.3333, 0.404], ["N", 0.8333, 0.6667, 0.404], ["N", 0.8333, 0.1667, 0.404], ["Ga", 0.0, 0.5, 0.3637], ["Ga", 0.1667, 0.8333, 0.3637], ["Ga", 0.0, 0.0, 0.3637], ["Ga", 0.1667, 0.3333, 0.3637], ["Ga", 0.3333, 0.6667, 0.3637], ["Ga", 0.3333, 0.1667, 0.3637], ["Ga", 0.5, 0.5, 0.3637], ["Ga", 0.6667, 0.8333, 0.3637], ["Ga", 0.5, 0.0, 0.3637], ["Ga", 0.6667, 0.3333, 0.3637], ["Ga", 0.8333, 0.6667, 0.3637], ["Ga", 0.8333, 0.1667, 0.3637], ["N", 0.1667, 0.6667, 0.3506], ["N", 0.3333, 1.0, 0.3506], ["N", 0.1667, 0.1667, 0.3506], ["N", 0.3333, 0.5, 0.3506], ["N", 0.5, 0.8333, 0.3506], ["N", 0.5, 0.3333, 0.3506], ["N", 0.6667, 0.6667, 0.3506], ["N", 0.8333, 1.0, 0.3506], ["N", 0.6667, 0.1667, 0.3506], ["N", 0.8333, 0.5, 0.3506], ["N", 0.0, 0.8333, 0.3506], ["N", 1.0, 0.3333, 0.3506], ["H", 0.3333, 1.0, 0.3296], ["H", 0.1667, 0.1667, 0.3296], ["H", 0.3333, 0.5, 0.3296], ["H", 0.5, 0.8333, 0.3296], ["H", 0.6667, 0.6667, 0.3296], ["H", 0.6667, 0.1667, 0.3296], ["H", 0.8333, 0.5, 0.3296], ["H", 0.0, 0.8333, 0.3296], ["H", 1.0, 0.3333, 0.3296], ["Ga", 0.0002, 0.4985, 0.0003], ["Ga", 0.167, 0.832, 0.0013], ["Ga", 0.0013, 0.0005, 0.0006], ["Ga", 0.1682, 0.3335, 0.001], ["Ga", 0.3309, 0.6686, 0.0007], ["Ga", 0.3392, 0.1682, 0.0002], ["Ga", 0.5, 0.5031, 0.9984], ["Ga", 0.667, 0.837, 0.9999], ["Ga", 0.4979, 0.0003, 0.0015], ["Ga", 0.6722, 0.3292, 0.9971], ["Ga", 0.8333, 0.6658, 0.0018], ["Ga", 0.8393, 0.1624, 0.9999], ["N", 0.1652, 0.6652, 0.0141], ["N", 0.3317, 0.9995, 0.0146], ["N", 0.1717, 0.1681, 0.013], ["N", 0.3346, 0.5028, 0.0134], ["N", 0.4987, 0.8332, 0.0132], ["N", 0.5082, 0.3392, 0.0115], ["N", 0.6659, 0.6687, 0.0123], ["N", 0.8338, 0.9962, 0.0144], ["N", 0.6706, 0.1639, 0.0126], ["N", 0.8323, 0.4978, 0.0128], ["N", 0.0005, 0.8331, 0.0131], ["N", 0.0012, 0.3324, 0.0135], ["Ga", 0.1665, 0.6663, 0.0538], ["Ga", 0.3329, 0.0, 0.054], ["Ga", 0.1677, 0.167, 0.0533], ["Ga", 0.3337, 0.5005, 0.0534], ["Ga", 0.4999, 0.8333, 0.0534], ["Ga", 0.5021, 0.3349, 0.0524], ["Ga", 0.6658, 0.667, 0.053], ["Ga", 0.8331, 0.9996, 0.0538], ["Ga", 0.6677, 0.1668, 0.0529], ["Ga", 0.8327, 0.4987, 0.0531], ["Ga", 0.0003, 0.8337, 0.0535], ["Ga", 0.0001, 0.3332, 0.0534], ["N", 0.0, 0.5, 0.0666], ["N", 0.1667, 0.8333, 0.0666], ["N", 0.0, 0.0, 0.0666], ["N", 0.1667, 0.3333, 0.0666], ["N", 0.3333, 0.6667, 0.0666], ["N", 0.3333, 0.1667, 0.0666], ["N", 0.5, 0.5, 0.0666], ["N", 0.6667, 0.8333, 0.0666], ["N", 0.5, 0.0, 0.0666], ["N", 0.6667, 0.3333, 0.0666], ["N", 0.8333, 0.6667, 0.0666], ["N", 0.8333, 0.1667, 0.0666], ["Ga", 0.0, 0.5, 0.1069], ["Ga", 0.1667, 0.8333, 0.1069], ["Ga", 0.0, 0.0, 0.1069], ["Ga", 0.1667, 0.3333, 0.1069], ["Ga", 0.3333, 0.6667, 0.1069], ["Ga", 0.3333, 0.1667, 0.1069], ["Ga", 0.5, 0.5, 0.1069], ["Ga", 0.6667, 0.8333, 0.1069], ["Ga", 0.5, 0.0, 0.1069], ["Ga", 0.6667, 0.3333, 0.1069], ["Ga", 0.8333, 0.6667, 0.1069], ["Ga", 0.8333, 0.1667, 0.1069], ["N", 0.1667, 0.6667, 0.1201], ["N", 0.3333, 1.0, 0.1201], ["N", 0.1667, 0.1667, 0.1201], ["N", 0.3333, 0.5, 0.1201], ["N", 0.5, 0.8333, 0.1201], ["N", 0.5, 0.3333, 0.1201], ["N", 0.6667, 0.6667, 0.1201], ["N", 0.8333, 1.0, 0.1201], ["N", 0.6667, 0.1667, 0.1201], ["N", 0.8333, 0.5, 0.1201], ["N", 0.0, 0.8333, 0.1201], ["N", 1.0, 0.3333, 0.1201], ["Ga", 0.1667, 0.6667, 0.1604], ["Ga", 0.3333, 1.0, 0.1604], ["Ga", 0.1667, 0.1667, 0.1604], ["Ga", 0.3333, 0.5, 0.1604], ["Ga", 0.5, 0.8333, 0.1604], ["Ga", 0.5, 0.3333, 0.1604], ["Ga", 0.6667, 0.6667, 0.1604], ["Ga", 0.8333, 1.0, 0.1604], ["Ga", 0.6667, 0.1667, 0.1604], ["Ga", 0.8333, 0.5, 0.1604], ["Ga", 0.0, 0.8333, 0.1604], ["Ga", 1.0, 0.3333, 0.1604], ["N", 0.0, 0.5, 0.1736], ["N", 0.1667, 0.8333, 0.1736], ["N", 0.0, 0.0, 0.1736], ["N", 0.1667, 0.3333, 0.1736], ["N", 0.3333, 0.6667, 0.1736], ["N", 0.3333, 0.1667, 0.1736], ["N", 0.5, 0.5, 0.1736], ["N", 0.6667, 0.8333, 0.1736], ["N", 0.5, 0.0, 0.1736], ["N", 0.6667, 0.3333, 0.1736], ["N", 0.8333, 0.6667, 0.1736], ["N", 0.8333, 0.1667, 0.1736], ["Ga", 0.0, 0.5, 0.2139], ["Ga", 0.1667, 0.8333, 0.2139], ["Ga", 0.0, 0.0, 0.2139], ["Ga", 0.1667, 0.3333, 0.2139], ["Ga", 0.3333, 0.6667, 0.2139], ["Ga", 0.3333, 0.1667, 0.2139], ["Ga", 0.5, 0.5, 0.2139], ["Ga", 0.6667, 0.8333, 0.2139], ["Ga", 0.5, 0.0, 0.2139], ["Ga", 0.6667, 0.3333, 0.2139], ["Ga", 0.8333, 0.6667, 0.2139], ["Ga", 0.8333, 0.1667, 0.2139], ["N", 0.1667, 0.6667, 0.227], ["N", 0.3333, 1.0, 0.227], ["N", 0.1667, 0.1667, 0.227], ["N", 0.3333, 0.5, 0.227], ["N", 0.5, 0.8333, 0.227], ["N", 0.5, 0.3333, 0.227], ["N", 0.6667, 0.6667, 0.227], ["N", 0.8333, 1.0, 0.227], ["N", 0.6667, 0.1667, 0.227], ["N", 0.8333, 0.5, 0.227], ["N", 0.0, 0.8333, 0.227], ["N", 1.0, 0.3333, 0.227], ["H", 0.3333, 1.0, 0.248], ["H", 0.1667, 0.1667, 0.248], ["H", 0.3333, 0.5, 0.248], ["H", 0.5, 0.8333, 0.248], ["H", 0.6667, 0.6667, 0.248], ["H", 0.6667, 0.1667, 0.248], ["H", 0.8333, 0.5, 0.248], ["H", 0.0, 0.8333, 0.248], ["H", 1.0, 0.3333, 0.248], ["O", 0.11, 0.4805, 0.7552], ["O", 0.006, 0.5047, 0.9635], ["O", 0.8042, 0.6467, 0.6145], ["O", 0.0337, 0.2033, 0.7675], ["Nb", 0.1514, 0.4431, 0.884], ["O", 0.2217, 0.7526, 0.8401], ["Nb", 0.7941, 0.4281, 0.6855], ["B", 0.0618, 0.9342, 0.6348], ["O", 0.8774, 0.4884, 0.7762], ["O", 0.3859, 0.2449, 0.8017], ["O", 0.5237, 0.8328, 0.8225], ["O", 0.764, 0.6866, 0.7249], ["O", 0.6595, 0.658, 0.8666], ["O", 0.2008, 0.9585, 0.8642], ["Nb", 0.8622, 0.1525, 0.7506], ["O", 0.2887, 0.6049, 0.8087], ["Nb", 0.2726, 0.6542, 0.6976], ["Nb", 0.5653, 0.8609, 0.7415], ["O", 0.4767, 0.0158, 0.6146], ["O", 0.0165, 0.9854, 0.6165], ["O", 0.1885, 0.3521, 0.9629], ["O", 0.3496, 0.1436, 0.6152], ["O", 0.4584, 0.5579, 0.8269], ["B", 0.8715, 0.6601, 0.7291], ["Nb", 0.313, 0.5087, 0.9438], ["O", 0.3233, 0.1551, 0.6897], ["O", 0.9858, 0.1307, 0.9238], ["Nb", 0.8176, 0.8081, 0.8777], ["B", 0.7685, 0.3529, 0.7756], ["O", 0.8059, 0.9009, 0.8475], ["O", 0.3256, 0.3893, 0.7627], ["O", 0.4512, 0.7941, 0.7085], ["O", 0.0096, 0.5019, 0.6171], ["Nb", 0.1678, 0.3482, 0.7427], ["O", 0.9677, 0.1811, 0.6562], ["O", 0.4718, 0.5263, 0.9611], ["Nb", 0.6566, 0.4929, 0.6304], ["O", 0.6016, 0.5063, 0.7536], ["O", 0.3111, 0.7048, 0.6165], ["B", 0.4095, 0.1062, 0.6817], ["Nb", 0.0524, 0.6156, 0.7587], ["O", 0.8829, 0.1514, 0.9636], ["O", 0.1769, 0.7367, 0.7828], ["O", 0.8609, 0.3469, 0.6622], ["O", 0.1739, 0.8179, 0.9636], ["O", 0.1176, 0.4833, 0.9243], ["O", 0.0996, 0.8836, 0.6539], ["O", 0.6821, 0.129, 0.9273], ["B", 0.3299, 0.5441, 0.8281], ["O", 0.5029, 0.4878, 0.615], ["O", 0.3198, 0.6717, 0.9613], ["O", 0.1602, 0.6777, 0.7204], ["O", 0.8567, 0.1813, 0.6164], ["Nb", 0.3529, 0.8047, 0.8067], ["O", 0.631, 0.314, 0.777], ["B", 0.8525, 0.7106, 0.94], ["O", 0.5184, 0.2161, 0.8517], ["Nb", 0.6306, 0.7384, 0.8287], ["Nb", 0.4684, 0.3292, 0.768], ["O", 0.8762, 0.7513, 0.9157], ["O", 0.1553, 0.3591, 0.6159], ["O", 0.4623, 0.8302, 0.9193], ["Nb", 0.6466, 0.944, 0.9295], ["O", 0.6601, 0.8682, 0.9624], ["O", 0.2348, 0.1763, 0.8552], ["O", 0.981, 0.7376, 0.7454], ["Nb", 0.3655, 0.1338, 0.8343], ["O", 0.6581, 0.462, 0.6691], ["O", 0.7976, 0.2459, 0.7731], ["O", 0.711, 0.7265, 0.7998], ["O", 0.9424, 0.7392, 0.8628], ["O", 0.758, 0.9523, 0.7526], ["O", 0.9585, 0.2531, 0.721], ["O", 0.6656, 0.3501, 0.6137], ["O", 0.3229, 0.4919, 0.9051], ["O", 0.8207, 0.6583, 0.9636], ["O", 0.9461, 0.6101, 0.6632], ["O", 0.4498, 0.1081, 0.6555], ["B", 0.0264, 0.1349, 0.8979], ["O", 0.1813, 0.7646, 0.9051], ["B", 0.4238, 0.0902, 0.6276], ["O", 0.872, 0.3561, 0.9261], ["O", 0.4624, 0.0541, 0.7013], ["B", 0.4067, 0.0754, 0.9517], ["B", 0.645, 0.6296, 0.7406], ["O", 0.045, 0.0285, 0.8862], ["Nb", 0.0974, 0.6832, 0.6411], ["O", 0.0579, 0.5413, 0.8745], ["B", 0.3779, 0.7726, 0.6401], ["B", 0.8518, 0.1054, 0.6398], ["Nb", 0.1081, 0.7378, 0.868], ["B", 0.7498, 0.263, 0.9394], ["O", 0.5077, 0.8157, 0.6496], ["O", 0.2642, 0.499, 0.7119], ["O", 0.7448, 0.9821, 0.6481], ["Nb", 0.2934, 0.8289, 0.9359], ["O", 0.3925, 0.2109, 0.7372], ["O", 0.7418, 0.898, 0.9038], ["O", 0.2, 0.2243, 0.719], ["O", 0.5644, 0.6903, 0.7419], ["O", 0.2862, 0.7789, 0.66], ["O", 0.6741, 0.267, 0.7058], ["O", 0.6941, 0.2952, 0.9609], ["B", 0.6332, 0.8705, 0.6357], ["B", 0.9601, 0.0996, 0.9515], ["O", 0.1008, 0.7749, 0.6092], ["O", 0.3722, 0.9811, 0.8153], ["B", 0.5936, 0.1261, 0.7114], ["O", 0.6453, 0.8094, 0.6131], ["O", 0.3559, 0.0187, 0.926], ["Nb", 0.0362, 0.3651, 0.6418], ["O", 0.2441, 0.4783, 0.8505], ["O", 0.871, 0.543, 0.7176], ["O", 0.4612, 0.9946, 0.9639], ["O", 0.648, 0.064, 0.7275], ["O", 0.1462, 0.5239, 0.6638], ["B", 0.1588, 0.0551, 0.8688], ["O", 0.001, 0.0151, 0.9634], ["B", 0.9949, 0.4473, 0.9388], ["O", 0.452, 0.8514, 0.7696], ["O", 0.0474, 0.2479, 0.8823], ["O", 0.3801, 0.1673, 0.9638], ["B", 0.303, 0.1945, 0.7152]]}, "definitions": "The barrier for holes is the channel's valence edge less the insulator's, and that for electrons is the insulator's conduction edge less the channel's. By our own rule, the glass's valence edge passes over one filled level for every 20 anions, which in oxides usually puts it 0.2 to 0.7 eV under the highest, and with nitrogen can put it further. Its conduction edge passes over up to as many empty levels that are spread over fewer than ten atoms.", "run_times": ["r²SCAN and HSE06 on the channel's crystal (4 atoms): 11 s on 16 vCPUs (Intel Xeon).", "melt, quench and vibrations of the glass with PET-MAD, 6 runs (108 atoms): 1,906 to 2,306 s each on 4 vCPUs (AMD EPYC).", "r²SCAN relaxation of the glass in the DFT code, 6 runs (108 atoms): 277 to 721 s each on 16 vCPUs (AMD EPYC, Intel Xeon).", "levels of the glass in the DFT code, once with HSE06 and twice with dielectric-dependent PBE0, 6 runs (108 atoms): 418 to 646 s each on 16 vCPUs (AMD EPYC, Intel Xeon).", "melt and quench of the insulator on the channel with PET-MAD, 10 runs (291 atoms): 758 to 3,425 s each on 16 vCPUs (AMD EPYC, Intel Xeon).", "r²SCAN relaxation of the stack in the DFT code, 10 runs (381 atoms): 578 to 895 s each on 16 vCPUs (Intel Xeon)."]}